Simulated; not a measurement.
{"formula": "Si3Cl8", "space_group": "F-43c", "property": "electric field gradients and quadrupole couplings", "method": {"name": "r²SCAN+rVV10", "program": "dft", "known_error": "In our tests on 74 crystals, 83 quadrupole couplings of various elements lay typically 10% from the measured ones, and within 25% four times in five, though small ones can be far off."}, "notes": ["The gradients are for atoms at rest. Vzz is the tensor's principal value of largest size. A coupling is the size of eQVzz/h, for the isotope's tabulated quadrupole moment Q (Stone, IAEA, INDC(NDS)-0833, 2021). A site's number counts its element's sites in the structure's order.", "The remaining notes are on the crystal's structure and ground state.", "In a crystal of molecules, the gap in r²SCAN+rVV10 was typically 35 to 45% narrower than by G₀W₀ in our tests."], "structure": {"cell": {"a": 16.966}, "sites": [["Si", "8a", 0, 0, 0], ["Si", "8b", 0.25, 0.25, 0.25], ["Si", "32e", 0.0796, 0.0796, 0.0796], ["Cl", "32e", 0.3187, 0.3187, 0.3187], ["Cl", "96h", 0.0175, 0.1173, 0.1751]], "relaxed_in": "r²SCAN+rVV10", "starting_structure": "a measured one from the Crystallography Open Database"}, "values": {"sites": {"Si1": {"Vzz_1e21_V_per_m2": 0.0}, "Si2": {"Vzz_1e21_V_per_m2": 0.0}, "Si3": {"Vzz_1e21_V_per_m2": -3.24, "asymmetry": 0.0}, "Cl1": {"Vzz_1e21_V_per_m2": 20.4, "asymmetry": 0.0, "Vzz_axis": "along ⟨111⟩ (towards a neighbouring Si)", "isotope": "35Cl", "quadrupole_coupling_size_MHz": 40.3, "highest_NQR_line_MHz": 20.1}, "Cl2": {"Vzz_1e21_V_per_m2": 19.6, "asymmetry": 0.05, "Vzz_axis": "towards a neighbouring Si", "isotope": "35Cl", "quadrupole_coupling_size_MHz": 38.6, "highest_NQR_line_MHz": 19.3}}}, "ground_state": {"method": "r²SCAN+rVV10", "program": "dft", "energy_above_hull_meV_per_atom": 23, "magnetic_order": "none"}, "notes_on_the_results": {"notes": ["By Löwdin's projections, Cl1's p orbital along the axis of Vzz holds 1.54 electrons, and the two across it 1.90 each on average; Cl2's p orbital along the axis of Vzz holds 1.54 electrons, and the two across it 1.90 each on average. These counts move charge from anions to cations, so they compare only between sites with like neighbours, and to about 0.03 electron. In our tests such counts followed large changes of a gradient, but not always those of about 10%.", "The remaining notes are on the crystal's structure and ground state.", "Its volume ends 6% smaller than in the measured structure from which it began. The calculation leaves out thermal and zero-point expansion."]}, "run_times": {"this_property": ["r²SCAN+rVV10 single point with electric field gradients (44 atoms, 4×4×4 k-mesh): 26 s on 16 vCPUs (Intel Xeon).", "r²SCAN+rVV10 single point (44 atoms, 4×4×4 k-mesh): 59 s on 16 vCPUs (Intel Xeon).", "Together these used 23 vCPU-minutes."]}}